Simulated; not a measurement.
{"fragment": "SiBrN(CH3)2", "formula": "SiC2H6NBr", "face": "TaSi₂(10-12)", "about": "Part of a network of reactions for the thermal atomic layer deposition of TaSi2 on itself. The slab was cut from the crystal at rev-vdW-DF2's lattice (a = 4.800, c = 6.586 Å), and is 7.6 Å thick, with its lowest 52% of atoms held and Si outermost. In rev-vdW-DF2 it had the lowest surface energy of 24 endings of 6 low-index faces that aren't polar, each in its smallest cell, at chemical potentials midway between those of the film's equilibria with its two neighbouring solids. In rev-vdW-DF2's tests of this slab with Cl, CO and an adatom, a finer k-mesh than the energies' moved an energy of adsorption by up to 0.009 eV (0.6%), a wider cell (where the site was the same) by 0.01 eV (0.7%), and more held layers by 0.06 eV (3.8%), where the percentages are of those energies' mean size.", "method": "Plane-wave PAW DFT. rev-vdW-DF2 made the structures and vibrations, from starts that learned potentials proposed, and r²SCAN+rVV10, optB88-vdW and RPBE are single points on those structures. optB88-vdW is close kin to rev-vdW-DF2, so their agreement shows little, and RPBE has no dispersion, so it binds large fragments too weakly. A star marks what is adsorbed. Each fragment is alone in its cell on a clean face, where a film that grows is crowded and rough. Energies are electronic, with no zero-point energy unless they say so. The slab is Ta27Si60, with its lowest 45 atoms held, in a cell of 1.53 nm² by 25 Å, with a dipole correction. Its k-mesh is 2×2 shifted for structures and 3×3 shifted for energies, which are extrapolated from a Gaussian smearing of 0.2 eV. Each energy had a search for lower electronic states. rev-vdW-DF2's also tested for a magnet, and the other methods have spin only where it found one. Free molecules and solids were relaxed in rev-vdW-DF2 too, in cells and meshes of their own, and each method has one cutoff for them and the slab. Atoms count as bonded within 1.22 times the sum of their covalent radii plus 0.1 Å, and hollows of different stacking aren't told apart. Wavenumbers are with the slab held still, so by the reduced mass the stretch of a bond to one of its atoms is too low, by up to about half where that atom is much the lighter.", "search": "The learned potential PET-MAD relaxed 64 starts, which were made by docking it at random sites. It then tried 32 changes to the lowest. Another learned potential relaxed 96 more starts. DFT relaxed 5 of the proposed structures.", "known_errors": ["Against 9 binding energies of H, O and small molecules on Ru, Rh and Ir, derived from measurements, the mean absolute error was 0.33 eV (29% of the mean size) in rev-vdW-DF2, 0.49 (43%) in r²SCAN+rVV10, 0.33 (29%) in optB88-vdW and 0.29 (25%) in RPBE. In rev-vdW-DF2, all of them were too strong. RPBE's error is mostly that of NH₃ and two alkanes, which it binds too weakly or not at all. In rev-vdW-DF2, 7 differences between them of over 0.2 eV (0.61 on average) were 25% off, and 100% had the right sign. So rev-vdW-DF2 missed our pass mark (0.2 eV and 25%, with differences under 50% off and 85% right in sign). Trends between faces are barely tested. No measured case had a halogen, a precursor or a large ligand, or was on Mo or a compound.", "A random 75 early fragments were searched again, about three times as hard and from another seed. In rev-vdW-DF2 that found a state over 0.1 eV lower (3% of a mean formation energy) in 6 of them, by at most 0.8 eV. The larger ones among them had had about 50 to 65 starts on PET-MAD, where later ones have 112."], "first_starts_that_became_something_else_on_PET-MAD": {"SiN(CH3)2* + Br*": 4}, "formation_energy_eV": {"reaction": "2 CH4(g) + NH3(g) + SiH4(g) + HBr(g) → SiBrN(CH3)2* + 5 H2(g)", "rev-vdW-DF2": -0.84, "r²SCAN+rVV10": -0.67, "optB88-vdW": -0.76, "RPBE": 0.97, "range": "1.81 eV, 223% of their mean size (0.17 eV without RPBE)", "signs": "differ, but only by RPBE's"}, "in_rev-vdW-DF2": {"bonded": "N to 1 Si; Si to 1 Si and 2 Ta", "bonds_to_the_slab_Å": {"N5–Si(s)": [1.94], "Si10–Si(s)": [2.49], "Si10–Ta(s)": [2.61, 2.62]}, "own_bonds_Å": {"C1–N5": 1.48, "N5–C6": 1.49, "N5–Si10": 1.92, "Si10–Br11": 2.31}, "bader_charge_e": -0.68, "bader_charges_e": {"C1": 0.28, "N5": -1.49, "C6": 0.28, "Si10": 0.75, "Br11": -0.65}, "work_function_eV": {"clean": 4.94, "with_it": 4.55}, "d_band_centre_of_the_bonded_atoms_when_clean_eV": 0.59, "largest_move_of_a_slab_atom_Å": 0.1, "poses_and_their_eV_above_it_on_the_structures_mesh": [["N to 1 Si; Si to 1 Si and 2 Ta", 0.0], ["N to 1 Si; Si to 1 Si and 2 Ta", 0.13], ["N to 1 Si; Si to 2 Si and 1 Ta", 0.29], ["N to 1 Ta; Si to 2 Si and 1 Ta", 0.45], ["N to 1 Ta; Si to 1 Si and 2 Ta", 0.54]], "structure_Å": "C1 0.00 0.00 2.25; H2 0.17 0.50 3.22; H3 -0.73 0.58 1.67; H4 -0.39 -1.01 2.42; N5 1.28 -0.08 1.51; C6 2.27 -0.78 2.37; H7 3.24 -0.84 1.86; H8 2.38 -0.22 3.31; H9 1.91 -1.80 2.60; Si10 1.92 1.50 0.63; Br11 2.11 2.87 2.47; Si(s) 1.15 -0.66 -0.34; Ta(s) 0.47 1.72 -1.53; Ta(s) 3.54 0.53 -1.20"}, "run_times": ["a search for a fragment's poses with the learned potential PET-MAD (98 atoms): 263 s on 16 vCPUs (AMD EPYC).", "relaxations with a learned potential, and not DFT (98 atoms): 18 s on one shared H100.", "rev-vdW-DF2 relaxation of a slab, 6 runs (87 to 98 atoms): 36 to 358 s each on 16 vCPUs (AMD EPYC, Intel Xeon).", "rev-vdW-DF2 single point on a slab, with a search for lower electronic states, 3 runs (87 to 98 atoms): 24 to 357 s each on 16 vCPUs (AMD EPYC).", "r²SCAN+rVV10 single point on a slab, with a search for lower electronic states, 2 runs (87 to 98 atoms): 135 to 222 s each on 16 vCPUs (AMD EPYC).", "optB88-vdW single point on a slab, with a search for lower electronic states, 2 runs (87 to 98 atoms): 43 to 88 s each on 16 vCPUs (AMD EPYC).", "RPBE single point on a slab, with a search for lower electronic states, 2 runs (87 to 98 atoms): 48 to 105 s each on 16 vCPUs (AMD EPYC, Intel Xeon).", "rev-vdW-DF2 force constants of an adsorbate by finite differences in the DFT code, 2 runs (98 atoms): 2,301 to 3,215 s each on 16 vCPUs (Intel Xeon)."]}